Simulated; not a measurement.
{"formula": "Hf5Ru4Al", "space_group": "P4/mmm", "property": "Bader charges", "method": {"name": "r²SCAN, with Bader's analysis of the density", "program": "our DFT code", "known_error": "In our tests on over 100 crystals, our DFT code's and VASP's mean charges of an element differed by 0.01 e in the median, and by about 0.3 e at most, in perchlorates, where our DFT code's match a calculation with all the electrons."}, "notes": ["Sites are numbered by element in the order of the structure's list, and are given only where an element's atoms differ by 0.05 e or more.", "A Bader charge is not an oxidation state: in a salt it's usually smaller, and in an alloy it also counts how the atoms share the space.", "Our own script averages the atoms' charges, and gives any maximum of the density on a bond between two like atoms of a non-metal or metalloid to those atoms.", "Electrons between the atoms, as in an electride, count as an atom's unless the density has a maximum there.", "The values leave out spin–orbit coupling."], "structure": {"cell": {"a": 3.248, "c": 16.287}, "sites": [["Hf", "1a", 0, 0, 0], ["Hf", "2g", 0, 0, 0.1967], ["Hf", "2g", 0, 0, 0.3921], ["Ru", "2h", 0.5, 0.5, 0.0988], ["Ru", "2h", 0.5, 0.5, 0.2973], ["Al", "1d", 0.5, 0.5, 0.5]], "relaxed_in": "r²SCAN", "starting_structure": "a calculated one from the Alexandria database"}, "values": {"mean_charges_e": {"Hf": 1.43, "Ru": -1.6, "Al": -0.73}, "charges_of_unlike_sites_e": {"Hf1": 1.58, "Hf2": 1.56, "Hf3": 1.22}, "mean_basin_volumes_Å3": {"Hf": 13.7, "Ru": 21.1, "Al": 19.1}}, "ground_state": {"method": "r²SCAN", "program": "our DFT code", "energy_above_hull_meV_per_atom": 63, "magnetic_order": "none"}, "run_times": {"this_property": ["Our DFT code, r²SCAN single point with Bader charges (10 atoms, 484 k-points): 34 s on 4 vCPUs (AMD EPYC)."]}}